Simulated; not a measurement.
{"subject": "Diffusion of C in place of Si, with one Si vacancy, along the coincidence interface of Si-terminated CoSi2(111) with Si-terminated 3C-SiC(111)", "series": ["Vacancies, alone or with a guest, diffusing along the coincidence interface of Si-terminated CoSi2(111) with Si-terminated 3C-SiC(111), in which the moving element changes", "Diffusion of C in place of Si, with one Si vacancy, along interfaces of CoSi2 (fluorite), in which the liner or cap changes"], "method": "Plane-wave PAW r²SCAN, at a cutoff of 510 eV, with no spin–orbit coupling, zero-point energy, tunnelling or entropy. The periodic cell has 212 sites and one defect, 11.3 Å from its images. Its size is fixed, as are the atoms at its second interface, 12.5 Å away through the CoSi2 and 10.1 Å on the other side. The perfect crystal's cell has 96 sites, and meshes that are about as dense. The perfect crystal's lowest form was also relaxed in r²SCAN in a cell of 324 sites. That changes its lowest energy by -0.16 eV in r²SCAN, and the segregation energies count from there. PBEsol and RPBE take r²SCAN's change. The perfect crystal's barriers are still the smaller cell's. A learned potential proposed the defect's forms and the hops between them, some of several atoms at once, from 4.5 Å into the CoSi2, where heights are negative, to 1.0 Å beyond the interface. Any Si site of the SiC in that zone counted as the wire's do. The guest wasn't tried on the other sites of the SiC or inside that, where it may lie lower. An optimiser of ours then relaxed on r²SCAN's forces the forms that might be lowest, and the forms and saddles of the lowest routes, aiming at 0.03 eV/Å, on 4 k-points and with a Gaussian smearing of 0.25 eV. Those runs had no spin. It passed by those of the host's hops that the potential, corrected by the case's DFT results, put about 0.3 eV or more under their route's top. For some lesser hop it found only a path that stays under the route's top, and no saddle. Hops in which atoms pass from site to site in a ring round the cell, or that take an antisite about half its width from the rest of the defect, were left out. Each relaxed hop was traced from end to end, in steps that move no atom by more than about 1 Å, so a short one may have no points but its ends and its top. No frequencies were calculated. Each energy is a single point on 25 k-points, with a search for lower electronic states, extrapolated from a smearing of 0.15 eV. There the program solves a few k-points and interpolates to the rest, and the search's trials take a coarser mesh. The other methods are such single points on r²SCAN's deciding structures, on 25 k-points, scaled to their own volume of CoSi2: PBEsol (390 eV, lengths × 0.9993) and RPBE (390 eV, lengths × 1.0144). Lengths, charges and moments are r²SCAN's. A route is a chain of hops that carries C on without end, at least partly along the named direction, and its migration barrier is its highest point over that defect's lowest form. A guest and its vacancy or extra atom travel together, within about half the cell's width, so routes on which they part are left out. Of the host's atoms only Si was sent from site to site, so forms and routes with antisites weren't sought, though any that turned up count. They could raise or lower the barrier. Each migration barrier counts from the lowest state in its own cell, so where the interface binds the mover it can have a higher one than the crystal and still carry more.", "known_errors": "In random cases without a gap, a second search, twice as hard and on another potential, changed the easiest direction's value by 0.03 eV on average (2% of the mean value), and by over 0.1 eV in 4 of 32, and the other direction's by 0.02 eV on average (1% of the mean value), and by over 0.1 eV in 3 of 32. In tests, mostly of metals' grain boundaries, a new search in a cell of about twice the area changed the easiest direction's value by 0.15 eV on average (8% of the mean value), and by over 0.1 eV in 7 of 12, and the other direction's by 0.13 eV on average (6% of the mean value), and by over 0.1 eV in 3 of 11. One ordered boundary or interface at 0 K isn't a real one, which is more disordered and has many routes. ", "lab_check": "This sort missed its lab check, of activation energies along wires' interfaces. Differences between liners or caps were off by 0.39 eV, or 128% of their measured size. Real liners and caps are often amorphous, and ours are crystals.", "clean_interface": {"method": "r²SCAN", "surface_cells_of_wire_and_partner": [9, 13], "angle_between_their_shortest_lattice_vectors_deg": 13.9, "wire_strain_percent": 0, "partner_principal_strains_percent": [1.5, 1.5], "wire_thickness_A": 12.5, "partner_thickness_A": 10.2, "wire_atoms_in_a_full_layer": 27, "wire_atoms_added_at_the_interface": 0, "wires_outer_layers": [{"atoms": 27, "spacing_from_the_partners_first_layer_A": 2.81}], "pairs_across_the_interface": {"Co-C": {"shortest_A": 3.48}, "Co-Si": {"shortest_A": 2.53, "within_2.84_A": {"pairs_per_nm2": 5.4, "mean_A": 2.58}}, "Si-C": {"shortest_A": 2.94}, "Si-Si": {"shortest_A": 2.36, "within_2.66_A": {"pairs_per_nm2": 8.2, "mean_A": 2.46}}}, "a_layer_of_the_wire": "It has 3 planes, over which its values are means. The outermost plane is 2.18 Å from the partner's first layer.", "work_of_separation_J_m2": 2.98, "work_of_parting_one_layer_within_the_wire_J_m2": 3.09, "found_by": "learned potentials' searches over translations and the number of the wire's formula units, with the lowest forms relaxed in r²SCAN. The orientation and termination were chosen, and the interface was kept sharp."}, "doubts": ["Some of these results are doubtful; see the notes after them."], "in_the_perfect_crystal": [{"defect": "C in place of Si, with one Si vacancy", "searched": {"PET-MAD": {"starts": 109, "forms": 30, "paths": 305}, "r²SCAN": {"forms": 5, "paths": 3, "further_tops_looked_at": 7}}, "forms": [{"form": "A", "C": {"neighbours_A": {"Co": [1.89, 1.9, 1.92, 1.92], "Si": [2.28, 2.28]}, "next_atom_beyond_those_A": 3.06, "Voronoi_volume_A3": 9.6, "from_the_nearest_Si_site_A": 0.61, "Bader_charge_e": -1.03}, "emptiest_Si_site_before_it_was_emptied": {"neighbours_A": {"Co": [2.3, 2.3, 2.3, 2.3], "Si": [2.66, 2.66, 2.66, 2.66, 2.66, 2.66]}, "next_atom_beyond_those_A": 3.76, "Voronoi_volume_A3": 13.5}, "nearest_atom_to_that_site_now_A": 2.01, "C_to_that_A": 2.49, "host_atoms_well_off_their_sites": 1, "over_the_lowest_form_eV": {"r²SCAN": 0.0}}, {"form": "B", "C": {"neighbours_A": {"Co": [1.85, 1.93, 1.93, 1.94], "Si": [2.28, 2.31]}, "next_atom_beyond_those_A": 3.0, "Voronoi_volume_A3": 9.8, "from_the_nearest_Si_site_A": 0.51, "Bader_charge_e": -1.01}, "emptiest_Si_site_before_it_was_emptied": {"neighbours_A": {"Co": [2.3, 2.3, 2.3, 2.3], "Si": [2.66, 2.66, 2.66, 2.66, 2.66, 2.66]}, "next_atom_beyond_those_A": 3.76, "Voronoi_volume_A3": 13.5}, "nearest_atom_to_that_site_now_A": 2.07, "C_to_that_A": 2.59, "over_the_lowest_form_eV": {"r²SCAN": 0.14}}, {"form": "C", "C": {"neighbours_A": {"Co": [1.84, 1.89, 1.95, 1.95]}, "next_atom_beyond_those_A": 2.29, "Voronoi_volume_A3": 9.4, "from_the_nearest_Si_site_A": 0.62, "Bader_charge_e": -0.97}, "emptiest_Si_site_before_it_was_emptied": {"neighbours_A": {"Co": [2.3, 2.3, 2.3, 2.3], "Si": [2.66, 2.66, 2.66, 2.66, 2.66, 2.66]}, "next_atom_beyond_those_A": 3.76, "Voronoi_volume_A3": 13.5}, "nearest_atom_to_that_site_now_A": 2.17, "C_to_that_A": 4.35, "host_atoms_well_off_their_sites": 1, "over_the_lowest_form_eV": {"r²SCAN": 0.5}}, {"form": "D", "C": {"neighbours_A": {"Co": [1.71, 1.71]}, "next_atom_beyond_those_A": 2.99, "Voronoi_volume_A3": 14.6, "from_the_nearest_Si_site_A": 1.3, "Bader_charge_e": -0.49}, "emptiest_Si_site_before_it_was_emptied": {"neighbours_A": {"Co": [2.3, 2.3, 2.3, 2.3], "Si": [2.66, 2.66, 2.66, 2.66, 2.66, 2.66]}, "next_atom_beyond_those_A": 3.76, "Voronoi_volume_A3": 13.5}, "nearest_atom_to_that_site_now_A": 1.36, "C_to_that_A": 1.36, "over_the_lowest_form_eV": {"r²SCAN": 1.38}}], "main_hops": [{"hop": 1, "between_forms": ["B", "D"], "atoms_that_move_A": [["C", 1.28]], "C_at_the_top": {"neighbours_A": {"Co": [1.71, 1.71]}, "next_atom_beyond_those_A": 2.99, "Voronoi_volume_A3": 14.6, "Bader_charge_e": -0.49}, "top": "Its higher end, as no barrier was found between the two.", "top_over_its_two_ends_eV": {"r²SCAN": [1.24, 0.0]}, "top_over_the_lowest_form_eV": {"r²SCAN": 1.38}}, {"hop": 2, "between_forms": ["one that isn't listed", "C"], "atoms_that_move_A": [["Si", 2.64]], "Si_at_the_top": {"neighbours_A": {"Co": [2.23, 2.34]}, "next_atom_beyond_those_A": 2.61, "Voronoi_volume_A3": 16.0, "Bader_charge_e": 0.21}, "top_over_the_lowest_form_eV": {"r²SCAN": 1.49}}, {"hop": 3, "between_forms": ["C", "B"], "atoms_that_move_A": [["Si", 2.54]], "Si_at_the_top": {"neighbours_A": {"Co": [2.17, 2.17]}, "next_atom_beyond_those_A": 2.53, "Voronoi_volume_A3": 15.8, "Bader_charge_e": 0.55}, "top_over_its_two_ends_eV": {"r²SCAN": [1.03, 1.39]}, "top_over_the_lowest_form_eV": {"r²SCAN": 1.53}}], "lowest_route_in_any_direction": {"hops_in_a_repeat": 18, "repeat_A": 5.32, "highest_hop": 3, "migration_barrier_eV": {"r²SCAN": 1.53, "PBEsol": 1.37, "RPBE": 1.31}}}], "at_the_interface": [{"defect": "C in place of Si, with one Si vacancy", "searched": {"PET-MAD": {"starts": 609, "forms": 442, "paths": 817}, "r²SCAN": {"forms": 29, "paths": 16, "further_tops_looked_at": 41}}, "forms": [{"form": "A", "C": {"height_A": -0.8, "neighbours_A": {"Si": [1.86, 1.89, 2.01], "Co": [2.06, 2.08]}, "next_atom_beyond_those_A": 2.6, "Voronoi_volume_A3": 10.3, "from_the_nearest_Si_site_A": 1.6, "Bader_charge_e": -2.29, "moment_muB": -0.0}, "emptiest_Si_site_before_it_was_emptied": {"height_A": -1.02, "neighbours_A": {"Co": [2.24, 2.25, 2.27], "Si": [2.39, 2.44, 2.61, 2.76]}, "next_atom_beyond_those_A": 2.94, "Voronoi_volume_A3": 13.8}, "nearest_atom_to_that_site_now_A": 1.82, "C_to_that_A": 2.52, "over_the_lowest_form_eV": {"r²SCAN": 0.0}}, {"form": "B", "C": {"height_A": -0.74, "neighbours_A": {"Co": [1.87, 1.89, 1.97], "Si": [1.92, 2.05]}, "next_atom_beyond_those_A": 2.88, "Voronoi_volume_A3": 9.5, "from_the_nearest_Si_site_A": 0.68, "Bader_charge_e": -1.65}, "emptiest_Si_site_before_it_was_emptied": {"height_A": -1.1, "neighbours_A": {"Co": [2.18, 2.19, 2.19]}, "next_atom_beyond_those_A": 2.52, "Voronoi_volume_A3": 13.2}, "nearest_atom_to_that_site_now_A": 2.07, "C_to_that_A": 4.46, "host_atoms_well_off_their_sites": 1, "over_the_lowest_form_eV": {"r²SCAN": 0.03}}, {"form": "C", "C": {"height_A": -0.9, "neighbours_A": {"Co": [1.92, 1.92, 1.94], "Si": [1.93, 2.12]}, "next_atom_beyond_those_A": 3.05, "Voronoi_volume_A3": 10.3, "from_the_nearest_Si_site_A": 0.58, "Bader_charge_e": -1.61, "moment_muB": -0.01}, "emptiest_Si_site_before_it_was_emptied": {"height_A": -1.1, "neighbours_A": {"Co": [2.18, 2.19, 2.19]}, "next_atom_beyond_those_A": 2.52, "Voronoi_volume_A3": 13.2}, "nearest_atom_to_that_site_now_A": 2.17, "C_to_that_A": 4.11, "host_atoms_well_off_their_sites": 1, "over_the_lowest_form_eV": {"r²SCAN": 0.69}}, {"form": "D", "C": {"height_A": -0.77, "neighbours_A": {"Si": [1.87, 1.91, 1.98], "Co": [1.94, 2.05]}, "next_atom_beyond_those_A": 2.85, "Voronoi_volume_A3": 10.1, "from_the_nearest_Si_site_A": 1.88, "Bader_charge_e": -2.29}, "emptiest_Si_site_before_it_was_emptied": {"height_A": -1.1, "neighbours_A": {"Co": [2.18, 2.19, 2.19]}, "next_atom_beyond_those_A": 2.52, "Voronoi_volume_A3": 13.2}, "nearest_atom_to_that_site_now_A": 1.9, "C_to_that_A": 2.09, "host_atoms_well_off_their_sites": 3, "over_the_lowest_form_eV": {"r²SCAN": 0.98}}], "main_hops": [{"hop": 1, "between_forms": ["one that isn't listed", "one that isn't listed"], "atoms_that_move_A": [["C", 3.46]], "C_at_the_top": {"height_A": -0.81, "neighbours_A": {"Co": [1.83, 2.11], "Si": [1.87, 1.94]}, "next_atom_beyond_those_A": 2.92, "Voronoi_volume_A3": 11.6, "Bader_charge_e": -1.8, "moment_muB": 0.02}, "top": "A saddle that converged only to 0.15 eV/Å.", "top_over_the_lowest_form_eV": {"r²SCAN": 2.06}}, {"hop": 2, "between_forms": ["one that isn't listed", "one that isn't listed"], "atoms_that_move_A": [["Si", 2.14]], "Si_at_the_top": {"height_A": -2.31, "neighbours_A": {"Co": [2.22, 2.22, 2.28, 2.41], "Si": [2.5, 2.59]}, "next_atom_beyond_those_A": 2.87, "Voronoi_volume_A3": 13.9, "Bader_charge_e": 0.47}, "top_over_the_lowest_form_eV": {"r²SCAN": 2.19}}, {"hop": 3, "between_forms": ["D", "C"], "atoms_that_move_A": [["C", 3.13], ["Co", 1.2]], "C_at_the_top": {"height_A": -0.64, "neighbours_A": {"Co": [1.95, 1.99], "Si": [2.02, 2.03]}, "next_atom_beyond_those_A": 2.5, "Voronoi_volume_A3": 11.6, "Bader_charge_e": -1.6}, "top_over_its_two_ends_eV": {"r²SCAN": [1.33, 1.63]}, "top_over_the_lowest_form_eV": {"r²SCAN": 2.31}}], "lowest_route_along_[-101]": {"hops_in_a_repeat": 24, "repeat_A": {"[-101]": 5.64, "[1-21]": 9.77}, "highest_hop": 3, "migration_barrier_eV": {"r²SCAN": 2.31, "PBEsol": 2.09, "RPBE": 2.01}}, "lowest_route_along_[1-21]": {"hops_in_a_repeat": 24, "repeat_A": {"[-101]": 5.64, "[1-21]": 9.77}, "highest_hop": 3, "migration_barrier_eV": {"r²SCAN": 2.31, "PBEsol": 2.09, "RPBE": 2.01}}}], "result": {"in the perfect crystal": {"migration_barrier_eV": {"r²SCAN": 1.53, "PBEsol": 1.37, "RPBE": 1.31}}, "along [-101]": {"migration_barrier_eV": {"r²SCAN": 2.31, "PBEsol": 2.09, "RPBE": 2.01}}, "along [1-21]": {"migration_barrier_eV": {"r²SCAN": 2.31, "PBEsol": 2.09, "RPBE": 2.01}}, "segregation_energy_eV_negative_if_bound": {"r²SCAN": -1.72, "PBEsol": -1.53, "RPBE": -1.39}, "easiest_top_over_the_lowest_state_in_the_perfect_crystal_eV": {"r²SCAN": 0.59, "PBEsol": 0.55, "RPBE": 0.62}, "easiest_direction_less_the_perfect_crystal_eV": {"r²SCAN": 0.78, "PBEsol": 0.72, "RPBE": 0.7}, "agreement": "The methods agree on the sign. In r²SCAN, PBEsol and RPBE the migration barrier is higher along the interface. They span 0.08 eV, or 10% of the largest.", "with_the_segregation_energy_counted": {"about": "That difference plus the segregation energy is the change in the activation energy of the flux that this defect carries, while it's dilute and in equilibrium with the perfect crystal. A strongly bound one soon fills its sites, and then gains less. Another defect may carry more.", "easiest_direction_less_the_perfect_crystal_eV": {"r²SCAN": -0.94, "PBEsol": -0.81, "RPBE": -0.69}, "agreement": "The methods agree on the sign. In r²SCAN, PBEsol and RPBE that flux has a lower activation energy along the interface. They span 0.25 eV, or 27% of the largest."}, "log10_rates": {"about": "The common logarithm of (kT/h) exp(−E/kT), per second, with that migration barrier as E. The prefactor is assumed, and entropies and correlation are left out, so it may be off by a few powers of ten. It's for a defect that is already there.", "at_100_C": {"easiest direction": {"r²SCAN": -18.3, "PBEsol": -15.3, "RPBE": -14.3, "spread": 4.0}, "perfect crystal": {"r²SCAN": -7.8, "PBEsol": -5.6, "RPBE": -4.8, "spread": 3.0}}, "at_400_C": {"easiest direction": {"r²SCAN": -4.1, "PBEsol": -2.5, "RPBE": -1.9, "spread": 2.2}, "perfect crystal": {"r²SCAN": 1.7, "PBEsol": 2.9, "RPBE": 3.3, "spread": 1.6}}}}, "structures": {"of": "C in place of Si, with one Si vacancy, at the interface, relaxed in r²SCAN", "cell_A": [[11.2757, 0.0, 0.0], [-5.6379, 9.765, 0.0], [0.0, 0.0, 22.6216]], "interface_at_z_A": 11.31, "symbols": "Co Co Co Co Co Co Co Co Co C C C C C C C C C C C C C Si Si Si Si Si Si Si Si Si Si Si Si Si Si Si Si Si Si Si Si Si Si Si Si Si Si Si Si Si Si Si Co Co Co Co Co Co Co Co Co Co Co Co Co Co Co Co Co Co Co Co Co Co Co Co Co Co Co C C C C C C C C C C C C C C C C C C C C C C C C C C C C C C C C C C C C C C C Si Si Si Si Si Si Si Si Si Si Si Si Si Si Si Si Si Si Si Si Si Si Si Si Si Si Si Si Si Si Si Si Si Si Si Si Si Si Si Si Si Si Si Si Si Si Si Si Si Si Si Si Si Si Si Si Si Si Si Si Si Si Si Si Si Si Si Si Si Si Si Si Si Si Si Si Si Si Si Si Si Si Si Si Si Si Si Si Si Si Si C", "lowest_form_A": [[3.52, 9.18, 0.22], [7.62, 2.18, 0.18], [5.58, 5.51, 0.18], [-4.07, 8.22, 0.22], [0.56, 2.13, 0.22], [-1.73, 5.23, 0.85], [-0.24, 8.65, 0.85], [3.72, 2.08, 0.18], [1.98, 5.65, 0.85], [-0.99, 3.49, 20.52], [1.18, 1.27, 20.56], [2.13, 4.2, 20.49], [-2.11, 8.88, 20.52], [4.35, 2.07, 20.63], [5.26, 4.96, 20.63], [0.0, 6.51, 20.6], [0.94, 9.51, 20.49], [7.31, 2.73, 20.63], [-3.06, 5.83, 20.49], [3.12, 7.15, 20.52], [9.59, 0.39, 20.56], [6.15, 8.11, 20.56], [0.0, 0.0, 22.28], [-1.45, 3.33, 22.35], [-3.43, 6.1, 22.3], [-2.02, 9.36, 22.35], [2.08, 3.74, 22.3], [0.0, 6.51, 22.53], [1.36, 9.69, 22.3], [5.64, 3.26, 22.18], [3.49, 6.84, 22.35], [9.61, 1.35, 1.14], [7.44, 4.28, 1.16], [5.31, 7.64, 1.14], [2.0, 0.78, 1.14], [0.26, 4.25, 1.18], [-2.08, 7.42, 1.18], [5.62, 1.18, 1.16], [3.86, 4.31, 1.16], [1.83, 7.86, 1.18], [9.04, 2.17, 20.0], [0.0, 0.0, 19.83], [0.77, 2.98, 19.95], [-3.44, 7.62, 19.95], [3.0, 0.85, 20.0], [3.9, 3.78, 19.94], [-1.33, 5.28, 19.96], [-0.4, 8.28, 19.96], [6.06, 1.49, 19.94], [6.96, 4.5, 19.94], [1.74, 5.97, 19.96], [2.68, 8.94, 19.95], [4.88, 6.74, 20.0], [5.49, 7.62, 3.41], [9.45, 1.22, 3.41], [7.42, 4.36, 3.47], [-1.94, 7.69, 3.5], [1.93, 1.0, 3.42], [-0.07, 4.33, 3.46], [1.88, 7.64, 3.47], [5.64, 1.2, 3.48], [3.74, 4.34, 3.44], [-3.81, 6.54, 6.6], [-0.02, 0.04, 6.54], [-1.89, 3.3, 6.6], [-0.05, 6.56, 6.58], [-1.94, 9.82, 6.69], [1.86, 3.31, 6.58], [3.7, 6.6, 6.6], [1.84, 9.83, 6.57], [5.54, 3.34, 6.69], [-1.82, 5.39, 9.78], [-3.94, 8.57, 9.81], [0.16, 2.13, 9.75], [1.83, 5.61, 9.78], [-0.13, 8.7, 9.77], [3.51, 2.12, 9.96], [5.47, 5.77, 9.79], [3.75, 8.88, 9.79], [7.42, 2.29, 9.45], [-2.11, 8.84, 12.95], [0.01, 6.5, 12.91], [0.94, 9.48, 13.03], [2.14, 4.21, 13.02], [3.1, 7.15, 12.96], [9.57, 0.42, 13.09], [4.36, 2.0, 13.1], [5.23, 4.95, 13.08], [6.08, 8.0, 12.92], [1.3, 1.25, 12.95], [7.38, 2.72, 13.09], [-3.04, 5.81, 13.01], [-0.92, 3.5, 13.02], [-1.71, 7.02, 15.5], [0.42, 4.76, 15.52], [1.33, 7.72, 15.5], [2.59, 2.5, 15.55], [3.48, 5.48, 15.55], [4.36, 8.46, 15.52], [4.79, 0.24, 15.55], [5.65, 3.24, 15.58], [6.53, 6.26, 15.53], [-3.88, 9.26, 15.48], [7.82, 0.97, 15.57], [8.68, 4.0, 15.56], [-0.44, 1.74, 15.51], [-1.3, 5.27, 18.06], [0.83, 3.0, 18.04], [1.74, 5.99, 18.06], [3.02, 0.78, 18.07], [3.91, 3.76, 18.06], [4.83, 6.74, 18.08], [-0.41, 8.26, 18.06], [6.06, 1.49, 18.07], [6.96, 4.49, 18.06], [-3.44, 7.54, 18.03], [2.63, 8.96, 18.04], [9.09, 2.21, 18.08], [0.01, -0.01, 17.96], [-3.88, 8.58, 2.63], [0.14, 2.16, 2.64], [-1.98, 5.5, 3.0], [-0.0, 8.78, 3.01], [3.74, 2.17, 2.62], [1.83, 5.42, 3.0], [3.68, 8.85, 2.64], [7.52, 2.2, 2.62], [5.6, 5.46, 2.61], [-0.02, 0.03, 4.23], [9.31, 3.3, 4.33], [7.4, 6.56, 4.29], [3.78, 0.08, 4.38], [1.87, 3.21, 4.28], [-0.05, 6.55, 4.33], [7.55, 0.11, 4.27], [5.58, 3.31, 4.37], [3.73, 6.52, 4.32], [-1.93, 7.66, 5.83], [1.86, 1.12, 5.77], [-0.02, 4.38, 5.79], [1.83, 7.66, 5.8], [5.58, 1.16, 5.84], [3.72, 4.42, 5.79], [5.58, 7.64, 5.76], [9.39, 1.14, 5.75], [7.46, 4.38, 5.81], [-3.79, 8.69, 7.4], [-0.0, 2.21, 7.38], [-1.91, 5.46, 7.39], [-0.05, 8.74, 7.41], [3.69, 2.2, 7.46], [1.84, 5.5, 7.4], [3.71, 8.78, 7.38], [7.48, 2.24, 7.26], [5.56, 5.53, 7.41], [-0.05, 6.56, 8.85], [-2.07, 9.79, 9.02], [1.88, 3.37, 8.87], [3.66, 6.71, 8.88], [7.43, 0.08, 8.87], [5.48, 3.41, 8.97], [7.47, 6.51, 8.89], [0.05, -0.02, 8.72], [-1.82, 3.29, 8.86], [-1.99, 7.56, 10.24], [0.08, 4.31, 10.26], [1.83, 7.79, 10.25], [5.59, 1.17, 10.23], [3.68, 4.47, 10.27], [9.29, 1.38, 10.32], [7.41, 4.45, 10.22], [-3.42, 7.59, 12.34], [-1.36, 5.28, 12.28], [-0.36, 8.29, 12.27], [0.79, 3.0, 12.35], [1.75, 5.93, 12.26], [2.68, 8.91, 12.41], [3.07, 0.85, 12.29], [3.9, 3.72, 12.49], [4.86, 6.64, 12.24], [-0.01, -0.0, 12.36], [6.09, 1.48, 12.5], [6.97, 4.48, 12.49], [9.09, 2.18, 12.52], [-3.02, 5.77, 14.91], [-0.88, 3.51, 14.91], [0.01, 6.5, 14.84], [1.31, 1.25, 14.88], [2.15, 4.24, 14.92], [3.07, 7.2, 14.87], [-2.13, 8.79, 14.86], [4.34, 1.99, 14.97], [5.22, 4.99, 14.95], [6.09, 7.99, 14.86], [0.9, 9.48, 14.93], [7.38, 2.73, 14.98], [9.55, 0.45, 14.95], [8.68, 3.99, 17.45], [-0.45, 1.75, 17.41], [0.42, 4.76, 17.42], [-3.88, 9.28, 17.39], [2.58, 2.52, 17.44], [3.49, 5.51, 17.45], [-1.71, 7.02, 17.41], [4.77, 0.24, 17.45], [5.65, 3.25, 17.45], [6.54, 6.27, 17.43], [1.32, 7.73, 17.41], [7.81, 0.96, 17.45], [4.36, 8.47, 17.41], [-0.33, 0.26, 10.51]], "top_of_the_easiest_route_A": [[3.52, 9.18, 0.22], [7.62, 2.18, 0.18], [5.58, 5.51, 0.18], [-4.07, 8.22, 0.22], [0.56, 2.13, 0.22], [-1.73, 5.23, 0.85], [-0.24, 8.65, 0.85], [3.72, 2.08, 0.18], [1.98, 5.65, 0.85], [-0.99, 3.49, 20.52], [1.18, 1.27, 20.56], [2.13, 4.2, 20.49], [-2.11, 8.88, 20.52], [4.35, 2.07, 20.63], [5.26, 4.96, 20.63], [0.0, 6.51, 20.6], [0.94, 9.51, 20.49], [7.31, 2.73, 20.63], [-3.06, 5.83, 20.49], [3.12, 7.15, 20.52], [9.59, 0.39, 20.56], [6.15, 8.11, 20.56], [0.0, 0.0, 22.28], [-1.45, 3.33, 22.35], [-3.43, 6.1, 22.3], [-2.02, 9.36, 22.35], [2.08, 3.74, 22.3], [0.0, 6.51, 22.53], [1.36, 9.69, 22.3], [5.64, 3.26, 22.18], [3.49, 6.84, 22.35], [9.61, 1.35, 1.14], [7.44, 4.28, 1.16], [5.31, 7.64, 1.14], [2.0, 0.78, 1.14], [0.26, 4.25, 1.18], [-2.08, 7.42, 1.18], [5.62, 1.18, 1.16], [3.86, 4.31, 1.16], [1.83, 7.86, 1.18], [9.04, 2.17, 20.0], [0.0, 0.0, 19.83], [0.77, 2.98, 19.95], [-3.44, 7.62, 19.95], [3.0, 0.85, 20.0], [3.9, 3.78, 19.94], [-1.33, 5.28, 19.96], [-0.4, 8.28, 19.96], [6.06, 1.49, 19.94], [6.96, 4.5, 19.94], [1.74, 5.97, 19.96], [2.68, 8.94, 19.95], [4.88, 6.74, 20.0], [5.6, 7.62, 3.39], [9.55, 1.19, 3.42], [7.59, 4.35, 3.44], [-1.79, 7.68, 3.42], [2.03, 0.97, 3.42], [0.09, 4.32, 3.5], [2.02, 7.6, 3.47], [5.76, 1.17, 3.49], [3.93, 4.25, 3.46], [-3.57, 6.51, 6.5], [0.2, -0.01, 6.6], [-1.72, 3.23, 6.66], [0.12, 6.57, 6.6], [-1.72, 9.75, 6.64], [2.04, 3.31, 6.52], [3.9, 6.53, 6.49], [2.04, 9.79, 6.63], [5.83, 3.25, 6.74], [-1.63, 5.33, 9.81], [-3.64, 8.33, 9.82], [0.51, 2.19, 9.66], [2.04, 5.72, 9.77], [0.23, 8.7, 9.93], [3.66, 2.15, 9.5], [5.82, 5.13, 9.2], [3.98, 8.61, 9.64], [7.89, 1.98, 9.95], [-2.21, 8.8, 13.05], [-0.03, 6.49, 12.95], [0.79, 9.46, 13.16], [2.13, 4.24, 13.01], [2.99, 7.27, 12.9], [9.39, 0.5, 13.14], [4.34, 2.0, 12.95], [5.19, 5.04, 13.03], [6.02, 8.1, 13.05], [1.19, 1.29, 13.06], [7.3, 2.72, 13.04], [-3.1, 5.84, 12.98], [-0.97, 3.52, 12.97], [-1.75, 7.02, 15.52], [0.39, 4.75, 15.51], [1.27, 7.74, 15.54], [2.57, 2.52, 15.52], [3.44, 5.52, 15.52], [4.29, 8.5, 15.53], [4.72, 0.26, 15.58], [5.6, 3.27, 15.54], [6.49, 6.29, 15.54], [-3.93, 9.29, 15.54], [7.73, 1.0, 15.6], [8.63, 4.02, 15.52], [-0.51, 1.77, 15.54], [-1.32, 5.27, 18.06], [0.81, 3.01, 18.04], [1.72, 6.0, 18.06], [2.99, 0.8, 18.09], [3.89, 3.78, 18.05], [4.8, 6.76, 18.08], [-0.44, 8.27, 18.06], [6.03, 1.51, 18.07], [6.93, 4.5, 18.05], [-3.46, 7.55, 18.04], [2.6, 8.98, 18.05], [9.06, 2.22, 18.08], [-0.02, 0.0, 17.97], [-3.78, 8.58, 2.63], [0.22, 2.15, 2.64], [-1.79, 5.47, 3.0], [0.16, 8.76, 2.99], [3.82, 2.14, 2.6], [2.02, 5.36, 2.99], [3.77, 8.84, 2.63], [7.62, 2.18, 2.61], [5.7, 5.45, 2.61], [0.1, 0.01, 4.26], [9.48, 3.26, 4.35], [7.55, 6.55, 4.23], [3.91, 0.05, 4.35], [2.02, 3.16, 4.25], [0.12, 6.53, 4.32], [7.68, 0.08, 4.3], [5.79, 3.27, 4.38], [3.87, 6.46, 4.25], [-1.74, 7.63, 5.75], [2.04, 1.08, 5.77], [0.13, 4.36, 5.82], [2.01, 7.64, 5.79], [5.79, 1.11, 5.83], [3.93, 4.32, 5.77], [5.78, 7.64, 5.72], [9.58, 1.09, 5.79], [7.69, 4.31, 5.8], [-3.57, 8.61, 7.42], [0.21, 2.15, 7.36], [-1.69, 5.4, 7.41], [0.18, 8.71, 7.46], [3.88, 2.16, 7.3], [2.02, 5.52, 7.32], [3.94, 8.67, 7.35], [7.72, 2.12, 7.53], [5.79, 5.5, 7.09], [0.16, 6.57, 8.88], [-1.66, 9.68, 8.94], [2.09, 3.53, 8.76], [3.93, 6.48, 8.76], [5.81, 2.87, 9.05], [7.73, 6.32, 8.8], [0.26, -0.13, 8.87], [-1.58, 3.17, 8.95], [-1.65, 7.5, 10.27], [2.17, 0.72, 10.31], [0.32, 4.37, 10.24], [2.09, 9.67, 8.96], [3.91, 4.34, 10.14], [5.72, 7.17, 10.22], [9.99, 0.99, 10.38], [7.66, 4.25, 10.2], [-3.54, 7.64, 12.31], [-1.39, 5.3, 12.25], [-0.47, 8.26, 12.4], [0.77, 3.02, 12.37], [1.72, 5.96, 12.21], [2.48, 9.06, 12.41], [2.95, 0.78, 12.48], [3.88, 3.79, 12.42], [4.79, 6.82, 12.4], [-0.18, 0.07, 12.48], [6.1, 1.37, 12.36], [6.93, 4.51, 12.44], [9.02, 2.22, 12.42], [-3.07, 5.8, 14.89], [-0.93, 3.52, 14.88], [-0.03, 6.5, 14.86], [1.23, 1.28, 14.94], [2.13, 4.26, 14.9], [2.99, 7.26, 14.87], [-2.2, 8.78, 14.93], [4.32, 2.01, 14.9], [5.18, 5.03, 14.92], [6.04, 8.05, 14.93], [0.81, 9.49, 15.0], [7.32, 2.74, 14.94], [9.45, 0.5, 14.99], [8.65, 4.0, 17.44], [-0.49, 1.76, 17.42], [0.4, 4.76, 17.42], [-3.91, 9.29, 17.42], [2.57, 2.53, 17.43], [3.46, 5.53, 17.43], [-1.74, 7.02, 17.42], [4.72, 0.26, 17.47], [5.62, 3.26, 17.43], [6.52, 6.28, 17.44], [1.29, 7.74, 17.43], [7.76, 0.98, 17.47], [4.32, 8.49, 17.42], [6.82, 0.52, 10.67]]}, "notes_on_the_results": {"doubts": ["For C in place of Si, with one Si vacancy, at the interface: in this narrow cell it can travel through its periodic image, by a closed row of displaced atoms or by leaving a part of itself behind, which is no lone defect's route. Such forms, and the hops whose proposed paths do so, were set aside. ", "For C in place of Si, with one Si vacancy, at the interface: its route along [-101] passes a form with an atom on another element's site, and such routes weren't sought systematically.", "For C in place of Si, with one Si vacancy, at the interface: its route along [1-21] passes a form with an atom on another element's site, and such routes weren't sought systematically."]}, "run_times": ["search for forms and paths on the learned potential PET-MAD, 2 runs (211 atoms): 4,109 to 15,991 s each on 16 vCPUs (AMD EPYC).", "r²SCAN relaxations of forms, paths and saddles in the DFT code, 27 runs (211 atoms): 10 to 340 s each on one H100.", "force constants on the learned potential PET-MAD, from which DFT's optimiser starts, 14 runs (211 atoms): 101 to 732 s each on 8 vCPUs (AMD EPYC, AMD EPYC 9755, Intel Xeon).", "search for forms and paths on the learned potential PET-MAD, 26 runs (95 to 211 atoms): 4 to 3,120 s each on 8 vCPUs (AMD EPYC, AMD EPYC 9755, Intel Xeon).", "r²SCAN single point, with a search for lower electronic states, in the DFT code, 9 runs (211 to 324 atoms): 42 to 120 s each on one H100.", "PBEsol stresses of the perfect crystal, for its lattice, in the DFT code (3 atoms): 6 s on 16 vCPUs (AMD EPYC).", "PBEsol single point, with a search for lower electronic states, in the DFT code, 3 runs (211 atoms): 20 to 22 s each on one H100.", "RPBE stresses of the perfect crystal, for its lattice, in the DFT code (3 atoms): 6 s on 16 vCPUs (AMD EPYC).", "RPBE single point, with a search for lower electronic states, in the DFT code, 3 runs (211 atoms): 21 to 25 s each on one H100.", "r²SCAN single point, with a search for lower electronic states, in the DFT code (212 atoms): 608 s on 16 vCPUs (AMD EPYC).", "PBEsol single point, with a search for lower electronic states, in the DFT code (212 atoms): 225 s on 16 vCPUs (AMD EPYC).", "RPBE single point, with a search for lower electronic states, in the DFT code (212 atoms): 487 s on 16 vCPUs (Intel Xeon).", "r²SCAN relaxations of forms, paths and saddles in the DFT code, 9 runs (95 atoms): 313 to 1,087 s each on 8 vCPUs (AMD EPYC, AMD EPYC 9755, Intel Xeon, Intel Xeon Platinum 8259CL).", "r²SCAN single point, with a search for lower electronic states, in the DFT code, 8 runs (95 to 96 atoms): 340 to 877 s each on 8 vCPUs (AMD EPYC, AMD EPYC 9755, Intel Xeon).", "PBEsol single point, with a search for lower electronic states, in the DFT code, 4 runs (95 to 96 atoms): 149 to 265 s each on 8 vCPUs (AMD EPYC, AMD EPYC 9755).", "RPBE single point, with a search for lower electronic states, in the DFT code, 4 runs (95 to 96 atoms): 137 to 241 s each on 8 vCPUs (AMD EPYC).", "r²SCAN relaxation (95 atoms): 92 s on 8 vCPUs (AMD EPYC 9755).", "r²SCAN relaxation (323 atoms): 13 s on one H100."]}